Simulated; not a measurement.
{"formula": "Cs2Pm2PaSe6", "space_group": "C2/m", "property": "band gap", "method": {"name": "HSE06, without phonons or spin–orbit coupling", "program": "our DFT code", "known_error": "We have no test on such magnets, and in our tests on four magnetic dioxides of actinides HSE06 missed the measured gap by 0.3 eV on average."}, "notes": ["Real 4f levels can lie within the gap, and absorb light below it.", "HSE06 with spin–orbit coupling isn't set up here for magnets.", "Spin–orbit coupling, which is left out, splits a partly filled f shell, and may change this gap markedly.", "Coordinates of k are in the reciprocal axes of the conventional cell.", "The remaining notes are on the crystal's structure and ground state.", "Few compounds of Pa have been made, so a missing competing phase is likelier than usual.", "Pm is calculated as trivalent, with its 4f electrons held in the core, so their moment and levels are left out. Its PAW file is pslibrary's, regenerated with an added f projector that was set by agreement with VASP.", "A partly filled 5f shell has several states in r²SCAN, and a calculation can end in one that is up to 0.1 eV per atom above the lowest, with another gap and another ranking of the magnetic orders.", "r²SCAN puts the filled 5f levels of protactinium too high and the empty ones too low, so the real gap may be much wider than r²SCAN's.", "The ground state's values with spin–orbit coupling are our DFT code's without it, plus the changes that VASP finds in r²SCAN, since our DFT code can't add it with our PAW files that hold 4f electrons in the core.", "r²SCAN+rVV10 can choose the wrong magnetic order, or give one to a crystal that really has none."], "caution": "The crystal's structure or ground state is in some doubt; see the notes after the results.", "values": {"band_gap_eV": 2.02, "gap_type": "direct", "valence_top_at": "zone-boundary point k = (0, 1, 0)", "conduction_bottom_at": "zone-boundary point k = (0, 1, 0)", "least_direct_gap_eV": 2.02, "band_gap_with_spin_orbit_eV": null}, "structure": {"cell": {"a": 7.368, "b": 12.738, "c": 8.836, "beta": 106.46}, "sites": [["Cs", "4g", 0, 0.1693, 0], ["Pm", "4h", 0, 0.3335, 0.5], ["Pa", "2c", 0, 0, 0.5], ["Se", "4i", 0.2617, 0, 0.3132], ["Se", "8j", 0.2264, 0.1628, 0.6871]], "relaxed_in": "r²SCAN+rVV10", "starting_structure": "a calculated one from the Alexandria database"}, "ground_state": {"method": "r²SCAN+rVV10", "program": "our DFT code", "energy_above_hull_meV_per_atom": 0, "band_gap_eV": 0.69, "band_gap_with_spin_orbit_eV": 0.6, "magnetic_order_without_4f_moments": "ferromagnetic", "kind_of_order_is_decided_in_this_method": false}, "notes_on_the_results": {"notes": ["Both edges belong to the majority spin.", "The remaining notes are on the crystal's structure and ground state.", "The ground state's moments on protactinium are the spins alone, without the orbital moments that spin–orbit coupling brings. The real moments on protactinium, and their order, may be quite different, or they may vanish.", "The magnetic order is undecided, since the lowest states are too close to rank with confidence."]}, "run_times": {"this_property": ["Our DFT code, HSE06 single point with band energies, 2 runs (11 atoms, 3×3×3 k-mesh, bands at 6 k-points, spin-polarised): 8.6 to 11 min each on 16 vCPUs (Intel Xeon).", "Our DFT code, PBEsol+U single point, with its SCF unconverged (11 atoms, 8 k-points, spin-polarised): 87 s on 4 vCPUs (Intel Xeon).", "Our DFT code, PBEsol+U single point, 2 runs (11 atoms, 8 k-points, spin-polarised): 10 s to 1.8 min each on 4 vCPUs.", "Our DFT code, PBEsol+U search for the lowest filling of the orbitals (11 atoms, 8 k-points, spin-polarised, light settings): 63 s on 4 vCPUs (Intel Xeon).", "Together these used 5.6 vCPU-hours."]}}